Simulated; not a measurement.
{"formula": "Ba8Bi4O17", "space_group": "P1", "property": "spontaneous polarisation and its reversal", "method": {"name": "r²SCAN, by the Berry phase along a path from a relaxed non-polar structure, at 0 K", "program": "The DFT code, with our own scripts for that structure, the path, the branch and the barrier", "known_error": "No measurement tests this route's polarisation, but those of 22 ferroelectric phases were typically 28% from the measured ones in our tests."}, "notes": ["The polarisation by this route is the change from the reference, a non-polar structure halfway to the reversed crystal, on the one branch that the Berry phase follows over 10 points of a path from there to the crystal, which are interpolated and not relaxed. It is the charge that this route carries, and one that moves other atoms, or turns whole molecules, can give another size or the opposite sign.", "The components add as vectors along the cell's oblique axes, and so aren't projections.", "The reference was relaxed with its symmetry held, and is given with its own axes, origin and order of sites.", "The reference is the top of the path. Another route could be easier.", "The ideal field comes from the path's steepest slope of the energy against the polarisation, with the whole crystal turning over at once. Real crystals switch at far lower fields, by moving the walls between domains, if they don't break down first.", "References were sought only in the crystal's primitive cell. An antipolar order that needs a larger cell wasn't tried, and could lie far lower, even below the crystal.", "The search can miss a real ferroelectric, as in our tests it did NaNO₂, which reverses by turning its groups.", "Where a cation has a lone pair, as Pb, Bi and Sn can, r²SCAN can greatly overstate the polar distortion, as it did in PbTiO₃ and Sn₂P₂S₆.", "Spin–orbit coupling, which the path leaves out, may narrow the gap along it, and if it closes the gap the polarisation doesn't hold.", "The remaining notes are on the crystal's structure and ground state.", "The gap in r²SCAN is typically 20 to 30% too narrow, by our tests."], "caution": "Some of these results are doubtful; see the notes after them.", "structure": {"cell": {"a": 6.281, "b": 6.312, "c": 14.055, "alpha": 102.6, "beta": 102.38, "gamma": 90.25}, "sites": [["Ba", "1a", 0, 0, 0], ["Ba", "1a", 0.0845, 0.6147, 0.1698], ["Ba", "1a", 0.1819, 0.2287, 0.321], ["Ba", "1a", 0.3598, 0.3812, 0.6905], ["Ba", "1a", 0.5073, 0.495, 0.0008], ["Ba", "1a", 0.6472, 0.7251, 0.3207], ["Ba", "1a", 0.7621, 0.3086, 0.4933], ["Ba", "1a", 0.8612, 0.9127, 0.6879], ["Bi", "1a", 0.2684, 0.805, 0.5044], ["Bi", "1a", 0.428, 0.9435, 0.8431], ["Bi", "1a", 0.5946, 0.1034, 0.1624], ["Bi", "1a", 0.9259, 0.4489, 0.8368], ["O", "1a", -0.0025, 0.5995, 0.4333], ["O", "1a", 0.0754, 0.0514, 0.5573], ["O", "1a", 0.0698, 0.5409, 0.987], ["O", "1a", 0.13, 0.6917, 0.8062], ["O", "1a", 0.1727, 0.2149, 0.8156], ["O", "1a", 0.3296, 0.9337, 0.1832], ["O", "1a", 0.4195, 0.3858, 0.1864], ["O", "1a", 0.4231, 0.7881, 0.6467], ["O", "1a", 0.4311, 0.0451, -0.0017], ["O", "1a", 0.4246, 0.0112, 0.4426], ["O", "1a", 0.4478, 0.5578, 0.4385], ["O", "1a", 0.6736, 0.6756, 0.8588], ["O", "1a", 0.7157, 0.1924, 0.8548], ["O", "1a", 0.7522, 0.8179, 0.1253], ["O", "1a", 0.7617, 0.1308, 0.3125], ["O", "1a", 0.783, 0.3551, 0.6841], ["O", "1a", 0.8417, 0.2823, 0.1337]], "relaxed_in": "r²SCAN", "starting_structure": "a calculated one from the Alexandria database"}, "values": {"spontaneous_polarisation_μC_per_cm2": null, "switching_barrier_upper_bound_meV_per_atom": 36.7, "polar_well_depth_upper_bound_meV_per_atom": 36.7, "ideal_switching_field_upper_bound_MV_per_cm": 23.7, "polarisation_by_this_route_μC_per_cm2": 25.0, "its_components_along_the_axes_μC_per_cm2": {"a": 12.9, "b": -1.2, "c": 24.0}, "quanta_between_branches_μC_per_cm2": {"a": 19.0, "b": 19.1, "c": 42.5}, "shifts_along_the_polarisation_Å": {"Ba1": 0.43, "Ba2": 0.17, "Ba3": 0.0, "Ba4": 0.29, "Ba5": 0.46, "Ba6": -0.06, "Ba7": 0.11, "Ba8": 0.21, "Bi1": 0.05, "Bi2": 0.32, "Bi3": 0.34, "Bi4": 0.23, "O1": -0.33, "O2": -0.06, "O3": 0.17, "O4": -0.19, "O5": 0.23, "O6": -0.09, "O7": 0.01, "O8": 0.02, "O9": 0.21, "O10": -0.29, "O11": -0.18, "O12": 0.25, "O13": 0.52, "O14": 0.64, "O15": -0.68, "O16": 0.27, "O17": -0.49}, "reference_band_gap_eV": 1.06, "reference_energy_above_the_crystal_meV_per_atom": 36.7, "reference_structure": {"space_group": "P-1", "cell": {"a": 6.293, "b": 6.302, "c": 13.892, "alpha": 101.26, "beta": 101.77, "gamma": 91.39}, "sites": [["Ba", "2i", 0.072, 0.5574, 0.1537], ["Ba", "2i", 0.1433, 0.1438, 0.3452], ["Ba", "2i", 0.2707, 0.7282, 0.4999], ["Ba", "2i", 0.4477, 0.9318, 0.8445], ["Bi", "1a", 0, 0, 0], ["Bi", "1e", 0.5, 0.5, 0], ["Bi", "2i", 0.3369, 0.3403, 0.6817], ["O", "1b", 0, 0, 0.5], ["O", "2i", 0.0842, 0.525, 0.6354], ["O", "2i", 0.1085, 0.1167, 0.1538], ["O", "2i", 0.1466, 0.1586, 0.7428], ["O", "2i", 0.2185, 0.7358, 0.0061], ["O", "2i", 0.2579, 0.2039, 0.9782], ["O", "2i", 0.4584, 0.4645, 0.3694], ["O", "2i", 0.4776, 0.9179, 0.3547], ["O", "2i", 0.4805, 0.4944, 0.8293]]}}, "ground_state": {"method": "r²SCAN", "program": "dft", "energy_above_hull_meV_per_atom": 12, "magnetic_order": "none"}, "notes_on_the_results": {"notes": ["The polarisation is given as this route's and not as the crystal's, since only long routes were found, and those can differ widely in the charge that they carry.", "The shifts of the crystal's sites run from the reference to the crystal, and are measured from the mean of the O atoms. The largest shift in any direction is 1.44 Å, of O.", "The path has a gap at every point that was calculated.", "The search found only far references, which take a large shear, or a shift of over 1.2 Å for some atom or 0.56 Å as a root mean square. A real crystal may well not switch by so long a route."]}, "run_times": {"this_property": ["r²SCAN relaxation (29 atoms, 24 k-points, 11 steps): 33 s on 16 vCPUs (AMD EPYC).", "r²SCAN single point (29 atoms, 90 k-points): 22 s on 16 vCPUs (AMD EPYC).", "r²SCAN single point with band energies, 3 runs (29 atoms, 24 k-points): from 14 s (bands at 15 k-points) to 38 s (bands at 109 k-points) on 16 vCPUs (AMD EPYC), summing to 87 s.", "r²SCAN single point with Berry-phase polarisation, 10 runs (29 atoms, 50 k-points): 19 to 31 s each on 16 vCPUs (AMD EPYC), summing to 4.5 min.", "Together these used 1.8 vCPU-hours."]}}